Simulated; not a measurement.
{"formula": "Ta2MnRu", "space_group": "P4/mmm", "property": "orbital make-up of the electronic states", "method": {"name": "r²SCAN, with Löwdin's projections of the states", "program": "our DFT code", "known_error": "In our tests on 61 crystals, our DFT code and VASP agreed within 0.05 eV on a centre and 1 point on a share nine times in ten, but another choice of orbitals often changes a share by 10 to 60% of itself, and typically moves a centre by 0.1 eV, or by 0.3 for an early metal's d and 0.7 for a metal's p."}, "notes": ["Our DFT code projects the states on free atoms' orbitals, made orthogonal by Löwdin's method, and our own script averages over energy, so counts and shares are approximate.", "A shell's centre is the mean energy of the middle 80% of its filled states, over all its element's atoms, and its marks are the means around their 10% and 90% points. Its count includes its share of the bonds, so a formally empty shell has one too.", "Energies are from the Fermi level, and states are counted down to −12 eV, or −17 for Ta 5d. A shell may have gaps between its marks, so its centre is a mean and needn't be a level. Weight in a distant band can pull a mark far out, and the centre too.", "Densities of states are of both spins, and are converged to about 5%, except beside narrow peaks and in dips. Those at the Fermi level are averaged over about 0.1 eV, so beside a steep edge they take in its tail.", "The rest of the states lies in shells that aren't named, such as most elements' outer s, or in no orbital, as between the atoms. Most metals' empty p shells aren't projected on, so their neighbours' counts and shares take in part of that weight.", "These states are calculated without spin–orbit coupling, which would split Ta 5d."], "values": {"filled_shells": {"Ta 5d": {"electrons_per_atom": 3.9, "centre_eV": -3.59, "lower_mark_eV": -5.7, "upper_mark_eV": -1.4}, "Mn 3d": {"electrons_per_atom": 6.0, "centre_eV": -2.35, "lower_mark_eV": -4.2, "upper_mark_eV": -1.3}, "Ru 4d": {"electrons_per_atom": 7.3, "centre_eV": -4.07, "lower_mark_eV": -5.8, "upper_mark_eV": -2.1}}, "states_at_the_fermi_level_per_eV_per_atom": 0.67, "mean_states_per_eV_per_atom_in_ranges_from_the_fermi_level": {"−1.5 to 0 eV": 0.38, "−0.3 to 0 eV": 0.41, "0 to 0.3 eV": 0.98, "0 to 1.5 eV": 1.62}, "shares_at_the_fermi_level_percent": {"Ta 5d": 47, "Ru 4d": 33, "Mn 3d": 13, "the rest": 7}, "states_at_the_fermi_level_per_eV_per_atom_of_its_element": {"Ta 5d": 0.62, "Mn 3d": 0.35, "Ru 4d": 0.88}}, "structure": {"cell": {"a": 4.38, "c": 3.118}, "sites": [["Ta", "2e", 0, 0.5, 0.5], ["Mn", "1a", 0, 0, 0], ["Ru", "1c", 0.5, 0.5, 0]], "relaxed_in": "r²SCAN", "starting_structure": "a calculated one from the Alexandria database"}, "ground_state": {"method": "r²SCAN", "program": "our DFT code", "energy_above_hull_meV_per_atom": 59, "magnetic_order": "none"}, "notes_on_the_results": {"notes": ["Within 1.5 eV of the Fermi level the density of states, per eV and atom and averaged over about 0.1 eV, is highest (2.24) at +0.50 eV. Within 1.5 eV of the Fermi level it is lowest (0.23) at −0.70 eV."]}, "run_times": {"this_property": ["Our DFT code, r²SCAN single point with density of states (4 atoms, 704 k-points, 4,725-point k-mesh for the density of states): 31 s on 4 vCPUs (Intel Xeon)."]}}